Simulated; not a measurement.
{"formula": "Ni8Pt6Cu", "space_group": "P-1", "property": "magnetic ground state among collinear orders", "method": {"name": "r²SCAN", "program": "dft", "known_error": "On metals of V to Ni other than oxides and halides in our tests, it told rightly whether a magnet has a net moment or is an antiferromagnet in 82 of 96, made strong magnets' net moments 14% too large on average, and gave moments to 13 of 22 that have no magnetic order. Its competing phases and elements may have used any of our builds. Put on one zero, their energies agreed within 0.13 meV per atom in nine of ten, but about one magnetic run in fifty ended in another state."}, "notes": ["The moments are spins alone, and a site's is that within a sphere whose radius is about 0.4 of its atom's shortest bond.", "A label such as Ni1 counts that element's sites, in the structure's order.", "The values with spin–orbit coupling rest on a further run, with no atom moved and the spins started along c. All the others leave it out.", "Moments that are too large can reverse the polarisation's sign, as they do in iron.", "In our tests r²SCAN made most magnetic metals' net moments too large, a few by over half. A weak moment can be several times too large, and even a large one may not be real."], "caution": "Some of these results are doubtful; see the notes after them.", "values": {"magnetic_order": "ferromagnetic", "kind_of_order_is_decided_in_this_method": true, "net_moment_μB_per_formula_unit": 8.58, "magnetisation_T": 0.52, "site_moments_μB": {"Ni1": 0.89, "Ni2": 0.9, "Ni3": 0.9, "Ni4": 0.86, "Pt1": 0.35, "Pt2": 0.37, "Pt3": 0.35}, "spin_polarisation_at_fermi_level_percent": -64, "with_spin_orbit": {"sizes_of_spin_moments_μB": {"Ni": 0.87, "Pt": 0.35}, "net_spin_moment_μB_per_formula_unit": 8.47}, "without_it_on_the_same_k_points": {"sizes_of_spin_moments_μB": {"Ni": 0.9, "Pt": 0.37}, "net_spin_moment_μB_per_formula_unit": 8.77}, "list_of_orders": [{"order": "parallel spins", "energy_meV_per_magnetic_atom": 0}, {"order": "spins opposed in none of the Ni1–Ni2 pairs at 2.58 Å, none of the Ni1–Ni1 pairs at 2.59 Å, none of the Ni1–Ni4 pairs at 2.59 Å and all of the Ni4–Ni4 pairs at 2.59 Å (0.3 μB on only 2/3 of the Pt)", "energy_meV_per_magnetic_atom": 39}, {"order": "spins opposed in none of the Ni1–Ni2 pairs at 2.58 Å, all of the Ni1–Ni1 pairs at 2.59 Å, none of the Ni1–Ni4 pairs at 2.59 Å and all of the Ni4–Ni4 pairs at 2.59 Å (0.2 μB on only 2/3 of the Pt)", "energy_meV_per_magnetic_atom": 54}]}, "structure": {"cell": {"a": 4.57, "b": 6.906, "c": 6.916, "alpha": 95.18, "beta": 108.61, "gamma": 109.13}, "sites": [["Ni", "2i", 0.0612, 0.4679, 0.3323], ["Ni", "2i", 0.2679, 0.8634, 0.3328], ["Ni", "2i", 0.3304, 0.3325, 0.6669], ["Ni", "2i", 0.3956, 0.8012, -0.0006], ["Pt", "2i", 0.1451, 0.9413, 0.6727], ["Pt", "2i", 0.1938, 0.3962, 0.9942], ["Pt", "2i", 0.476, 0.2764, 0.3423], ["Cu", "1a", 0, 0, 0]], "relaxed_in": "r²SCAN", "starting_structure": "a calculated one from the Alexandria database"}, "ground_state": {"method": "r²SCAN", "program": "dft", "energy_above_hull_meV_per_atom": 31}, "notes_on_the_results": {"notes": ["By their coarse meshes of k-points, the list's energies can be several meV off.", "The polarisation is averaged over about 0.1 eV, and is negative since it favours the minority spin.", "This is the lowest state found from 46 collinear starts. The list's distances and energies, per Ni, are from rougher runs with fewer k-points, on the structure relaxed from parallel spins. With the two compared states relaxed and with the full k-points, the best other state lies 37 meV per Ni higher. The list leaves out further states, from +54 up."]}}